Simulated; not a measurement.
{"formula": "GdSeI", "space_group": "Pmmn", "property": "band gap", "method": {"name": "HSE06, without phonons or spin–orbit coupling, but for the values that name the coupling", "program": "dft", "known_error": "In our tests on 150 semiconductors to which it gave 1 to 4 eV, HSE06 missed the measured gap by 0.3 eV on average, and was up to about 1 eV too narrow in ionic ones."}, "notes": ["Whether the gap is direct is judged in the zone of the magnetic cell, which is twice as large as the crystal's primitive cell and folds its bands.", "That is with the moments along c, and is only an estimate, since a magnet's band edges may be other states in the two methods.", "The remaining notes are on the crystal's structure and ground state.", "r²SCAN+rVV10 can choose the wrong magnetic order, or give one to a crystal that really has none."], "values": {"band_gap_eV": 3.08, "gap_type": "indirect, but nearly direct", "least_direct_gap_eV": 3.11, "band_gap_with_spin_orbit_eV": 2.89}, "structure": {"origin_choice": 2, "cell": {"a": 4.282, "b": 5.677, "c": 8.869}, "sites": [["Gd", "2a", 0.25, 0.25, 0.1294], ["Se", "2b", 0.25, 0.75, 0.0891], ["I", "2b", 0.25, 0.75, 0.6245]], "relaxed_in": "r²SCAN+rVV10", "starting_structure": "a calculated one, made by putting other elements into a structure from the Materials Project or the Crystallography Open Database and relaxing it with the learned potential PET-OMat"}, "ground_state": {"method": "r²SCAN+rVV10", "program": "dft", "energy_above_hull_meV_per_atom": 7, "band_gap_eV": 2.44, "band_gap_with_spin_orbit_eV": 2.26, "magnetic_order": "antiferromagnetic"}, "notes_on_the_results": {"notes": ["The gap with spin–orbit coupling is HSE06's, less the 0.19 eV that the coupling takes from the gap in r²SCAN+rVV10 on this structure."]}, "run_times": {"this_property": ["HSE06 single point with band energies (12 atoms, 3×3×3 k-mesh, bands at 11 k-points, spin-polarised): 65 s on 16 vCPUs (AMD EPYC)."]}}